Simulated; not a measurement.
{"formula": "La2SiO5", "space_group": "C2/c", "property": "point defect", "of": {"defect": "interstitial H"}, "method": {"name": "DD-RSH-CAM supercell at one k-point, with the atoms held where r²SCAN left them after a search in PBEsol, and corrected for its size", "program": "VASP 6.6.1, with our DFT code for the band gap and the permittivities, and pydefect 0.10.1 for the correction", "known_error": "Hydrogen's levels were 0.13 eV from measured ones on average in eight semiconductors, though in wide gaps it came out deep where a shallow state is also seen."}, "notes": ["Charges from +1 to −1 were calculated, in a supercell of 96 atoms whose images lie 11.4 Å apart. There, at one mean-value k-point, away from Γ, VASP relaxed eleven defect structures with PBEsol, and then, with r²SCAN, the best at each charge that the defect held. A relaxation stops, often at its first step in the second functional, once it is predicted to gain under 4 meV more in the first or 8 meV in the second, and that gain is counted. One that runs out of steps may have up to 50 meV left. The size correction (after Kumagai and Oba) uses a static permittivity of 11.6 to 15.0 by axis.", "VASP then ran DD-RSH-CAM on four of the defect's structures and on the perfect cell, with the atoms held. Those are the states that were stable in r²SCAN or might become so, and the hybrid hasn't tested any other charge. The valence-band top is the perfect cell's highest level, moved by r²SCAN's step from its k-point to the true top, and the gap of 7.3 eV is DD-RSH-CAM's by our DFT code. DD-RSH-CAM's share of exact exchange falls from 100% at short range to 30% at long range, which is the inverse of the crystal's electronic permittivity, and is half way between at 0.4 Å.", "Only its likeliest places were calculated, so a lower one may have been missed. Only the nearest neighbours are listed, so longer bonds may be left out.", "In our tests on nine oxides of Zn, Cd or main-group metals, DD-RSH-CAM's gap was always wider than the measured one, by 0.7 eV on average. So this gap may be too wide, and levels may lie nearer one edge or both than is given.", "The remaining notes are on the crystal's structure and ground state.", "The gap in r²SCAN is typically 20 to 30% too narrow, by our tests."], "caution": "Some of these results are doubtful; see the notes after them.", "structure": {"cell": {"a": 11.433, "b": 11.853, "c": 11.655, "beta": 98.8}, "sites": [["La", "8f", 0.0253, 0.1383, 0.4294], ["La", "8f", 0.1411, 0.3571, 0.9302], ["La", "8f", 0.1915, 0.3327, 0.2575], ["Si", "4e", 0, 0.8725, 0.25], ["Si", "8f", 0.1683, 0.4023, 0.5595], ["O", "4e", 0, 0.248, 0.25], ["O", "8f", 0.0217, 0.0514, 0.637], ["O", "8f", 0.0595, 0.3123, 0.5389], ["O", "8f", 0.1155, 0.2077, 0.7898], ["O", "8f", 0.1293, 0.4818, 0.1197], ["O", "8f", 0.1659, 0.22, 0.0767], ["O", "8f", 0.2047, 0.4439, 0.4344], ["O", "8f", 0.2159, 0.1567, 0.3661]], "relaxed_in": "r²SCAN", "starting_structure": "a calculated one from the Materials Project"}, "values": {"host_band_gap_eV": 7.29, "stable_charges": [1, -1], "transition_levels": [{"charges": "+1/-1", "above_valence_band_eV": 4.83, "below_conduction_band_eV": 2.46}]}, "ground_state": {"method": "r²SCAN", "program": "our DFT code", "energy_above_hull_meV_per_atom": 76, "magnetic_order": "none"}, "notes_on_the_results": {"notes": ["As the Fermi level rises through the gap, the defect's charge goes from +1 to −1. (+1/−1) lies 4.83 eV above the valence-band top and 2.46 eV below the conduction-band bottom. It takes more than one electron at once (negative U), and there the charge 0 lies 1.47 eV higher.", "Counting from the valence-band top, the study from r²SCAN's energies, in HSE06's gap of 5.6 eV, has (+1/−1) at 3.45 eV. That puts (+1/−1) 2.11 eV below HSE06's conduction-band bottom.", "At a charge of +1, it has 2 O at 1.12 to 1.35 Å. At a charge of −1, it has 2 La at 2.49 Å and 2 O at 2.76 Å.", "Much of the conduction-band bottom lies on La, whose 4f levels r²SCAN misplaces, so the defect's levels are less sure than usual.", "The remaining notes are on the crystal's structure and ground state.", "The crystal lies 76 meV per atom above another structure of this formula, one from the Materials Project in space group P2_1/c."]}, "run_times": {"this_property": ["Our DFT code, r²SCAN DFPT permittivity and Born charges with their ground state (48 atoms, 16 k-points, further k-points of its own for the field's response): 40 s on 16 vCPUs (AMD EPYC).", "Our DFT code, RPA@r²SCAN dielectric matrix at one q-point with its ground state (48 atoms, 1 k-point, 3,255 empty bands, 100 eV screening cutoff): 3.7 min on 16 vCPUs (AMD EPYC).", "Our DFT code, DD-RSH-CAM single point (48 atoms, 8 k-points): 4.8 min on 32 vCPUs (AMD EPYC).", "Our DFT code, r²SCAN single point (48 atoms, 16 k-points): 11 s on 16 vCPUs (AMD EPYC).", "Our DFT code, HSE06 single point (48 atoms, 8 k-points): 3.7 min on 32 vCPUs (AMD EPYC).", "Our DFT code, r²SCAN single point with band energies (48 atoms, 30 k-points, bands at 4 k-points): 18 s on 16 vCPUs (AMD EPYC).", "Our DFT code, r²SCAN DFPT Γ-point phonons, permittivity and Born charges with their ground state (48 atoms, 16 k-points, further k-points of its own for the field's response): 2.8 min on 16 vCPUs (AMD EPYC).", "pydefect, finite-size charge corrections, 21 runs: 2 to 9 s each on 4 vCPUs (AMD EPYC), summing to 74 s.", "Its runs, timed or not, include those on the perfect crystal, and the semilocal search for the defect's structures."]}}